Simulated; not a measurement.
{"formula": "GdCrB4", "space_group": "Pbam", "property": "orbital make-up of the electronic states", "method": {"name": "r²SCAN, with Löwdin's projections of the states", "program": "our DFT code", "known_error": "In our tests on 61 crystals, our DFT code and VASP agreed within 0.05 eV on a centre and 1 point on a share nine times in ten, but another choice of orbitals often changes a share by 10 to 60% of itself, and typically moves a centre by 0.1 eV, or by 0.3 for an early metal's d and 0.7 for a metal's p."}, "notes": ["Our DFT code projects the states on free atoms' orbitals, made orthogonal by Löwdin's method, and our own script averages over energy, so counts and shares are approximate.", "A shell's centre is the mean energy of the middle 80% of its filled states, over all its element's atoms, and its marks are the means around their 10% and 90% points. Its count includes its share of the bonds, so a formally empty shell has one too.", "r²SCAN puts Gd's filled 4f states about 3 eV too high, and its empty ones too low.", "Energies are from the Fermi level, and states are counted down to −12 eV, or −17 for Gd 5d, Cr 3d and B 2p. A shell may have gaps between its marks, so its centre is a mean and needn't be a level. Weight in a distant band can pull a mark far out, and the centre too.", "Densities of states are of both spins, and are converged to about 5%, except beside narrow peaks and in dips. Those at the Fermi level are averaged over about 0.1 eV, so beside a steep edge they take in its tail.", "The rest of the states lies in shells that aren't named, such as most elements' outer s, or in no orbital, as between the atoms. Most metals' empty p shells aren't projected on, so their neighbours' counts and shares take in part of that weight.", "The d shell of Gd is wide enough to take in part of the neighbours' states, so its weight in the filled states and at the Fermi level can be too high.", "These states are calculated without spin–orbit coupling, which would split Gd 4f.", "The remaining notes are on the crystal's structure and ground state.", "r²SCAN can give a metal moments that are too large, or that the real one lacks, and can choose the wrong order."], "caution": "The crystal's structure or ground state is in some doubt; see the notes after the results.", "values": {"filled_shells": {"Gd 5d": {"electrons_per_atom": 2.1, "centre_eV": -3.99, "lower_mark_eV": -9.6, "upper_mark_eV": -1.1}, "Gd 4f": {"electrons_per_atom": 7.0, "centre_eV": -4.34, "lower_mark_eV": -4.5, "upper_mark_eV": -4.1}, "Cr 3d": {"electrons_per_atom": 4.9, "centre_eV": -2.58, "lower_mark_eV": -6.2, "upper_mark_eV": -1.0}, "B 2p": {"electrons_per_atom": 2.5, "centre_eV": -4.27, "lower_mark_eV": -9.1, "upper_mark_eV": -1.7}}, "states_at_the_fermi_level_per_eV_per_atom": 0.052, "mean_states_per_eV_per_atom_in_ranges_from_the_fermi_level": {"−1.5 to 0 eV": 0.25, "−0.3 to 0 eV": 0.071, "0 to 0.3 eV": 0.064, "0 to 1.5 eV": 0.35}, "shares_at_the_fermi_level_percent": {"Cr 3d": 41, "Gd 5d": 33, "B 2p": 19, "Gd 4f": 2, "the rest": 4}, "states_at_the_fermi_level_per_eV_per_atom_of_its_element": {"Gd 5d": 0.1, "Gd 4f": 0.007, "Cr 3d": 0.13, "B 2p": 0.015}}, "structure": {"cell": {"a": 5.974, "b": 11.537, "c": 3.484}, "sites": [["Gd", "4g", 0.1237, 0.1514, 0], ["Cr", "4g", 0.126, 0.4174, 0], ["B", "4h", 0.025, 0.6905, 0.5], ["B", "4h", 0.1125, 0.5463, 0.5], ["B", "4h", 0.1388, 0.9677, 0.5], ["B", "4h", 0.219, 0.8158, 0.5]], "relaxed_in": "r²SCAN", "starting_structure": "a calculated one from the Materials Project"}, "ground_state": {"method": "r²SCAN", "program": "our DFT code", "energy_above_hull_meV_per_atom": 0, "magnetic_order": "antiferromagnetic", "kind_of_order_is_decided_in_this_method": false}, "notes_on_the_results": {"notes": ["Within 1.5 eV of the Fermi level the density of states, per eV and atom and averaged over about 0.1 eV, is highest (0.63) at +1.40 eV. Within 1.5 eV of the Fermi level it is lowest (0.045) at +0.05 eV.", "The remaining notes are on the crystal's structure and ground state.", "The magnetic order is undecided, since the lowest states are too close to rank with confidence."]}, "run_times": {"this_property": ["Our DFT code, r²SCAN single point with density of states (24 atoms, 180 k-points, 1,254-point k-mesh for the density of states, spin-polarised): 4.2 min on 16 vCPUs (AMD EPYC)."]}}